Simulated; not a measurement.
{"subject": "A step of wet etching: the Si–H bond of SiH(SiH₃)₂–H, attacked in water by H₂O₂, as an oxidant, with 2 further water molecules", "context": "The cluster is a free molecule that stands for one site of silicon, with no lattice to hold it. The etchant is met in peroxide baths. Clusters and etchants are crossed systematically, so this needn't be a workable etch, and one step's rate isn't a film's etch rate.", "cluster_smiles": "[SiH3][SiH:1]([SiH3])[H:2]", "etchant_smiles": "[OH:3][OH:4]", "numbered_atoms": "1 is the centre, 2 leaves it, and 3 or an atom like it attacks, and parts from 4. Protons on N, O, S and halogens are free to move, so the names are of the starting forms.", "total_charge": 0, "method": {"search": "A learned potential (OrbMol-v2), with a correction for the solvent that we fitted to DFT, searched at random for the complexes, intermediates and saddles, with protons passing directly or by way of the other molecules. It kept only paths on which the named etchant breaks the named bond, though a water may bind the centre too, and which leave the cluster's other bonds whole. So an attack by another of the molecules, on another bond or on a capping group may be faster. Most of that search ran on a quicker network that we taught to copy the potential, which then refined the lowest. All structures are closed shells, so no path by way of radicals, or of the solid's own electrons and holes, was searched.", "structures_and_vibrations": "B3LYP-D4 in PySCF, in a C-PCM continuum of water with SMD's radii (but at least 2 Å for metals), then converged the lowest candidates, followed each saddle downhill to both its ends by relaxations in short steps, and gave the vibrations, by differences of its forces. Its basis is def2-SVP on H to F, and def2-TZVP on heavier atoms without the main groups' f functions, with diffuse functions on N, chalcogens and halogens. Every structure, vibration and energy here is from DFT or beyond. ", "energies": "Final energies are single points by PySCF, in the def2-TZVPD basis with density fitting, in SMD's continuum of water at 25 °C, with SMD18's radii for Br and I and at least 2 Å for each metal. Elements past Kr have def2's scalar-relativistic core potentials, and there is no other relativity, no spin–orbit coupling and no counterpoise correction. The second continuum is C-PCM, with 1.2 times the van der Waals radii (1.32 Å for H, and at least 2.4 Å for metals) and no surface tensions. The values in a vacuum are on the same structures. There most ions with two or more negative charges don't bind their last electrons, which only the basis holds in. CCSD(T) is a composite estimate of its basis limit in a vacuum, with ωB97M-V's solvation energy added: Hartree–Fock in quadruple zeta, MP2's correlation extrapolated from triple and quadruple zeta (both by PySCF), and Psi4's DLPNO-CCSD(T) less its local MP2 in triple zeta, with its normal cut-offs, but for a tight one on pairs and looser ones on triples. The bases are jun-cc-pV(n+d)Z for H, B to F and Al to Cl, cc-pwCVnZ for the d block, and aug-cc-pwCVnZ less its highest diffuse shell for the heavier p block, with core potentials from Cu on. The d block's outer cores and the heavier p block's d shells are correlated, and other cores are frozen. On 14 small reactions of ours, the local approximation was 0.014 eV (0.6% of their mean size) from canonical CCSD(T) on average, and at most 0.04 eV (3%), and bound every complex a little too weakly.", "charges_and_bond_orders": "Charges, Wiberg's bond orders (both in intrinsic atomic orbitals) and frontier levels are ωB97M-V's in SMD. Atoms are numbered by their lines in that point's own structure, and angles are in degrees.", "free_energies": "A free energy adds to each method's energy the zero-point and thermal terms of a rigid rotor and harmonic oscillator, with Grimme's free-rotor entropy for soft modes, at 1 mol/L. Each state is the lowest arrangement that was found for it, with no symmetry number or entropy of conformers, so values are for one bond. Changes of conformer and of hydrogen bonds, the moves of protons away from an intermediate's centre or within the reactants' and products' complexes, and a metal's uptake of water are all taken to be fast.", "barriers_and_rates": "The barrier is the largest rise in free energy along the path, from the separate reactants, their complex, or any intermediate that is reached before that rise's top. B3LYP-D4, with estimated thermal terms, judges which minima off the path are so reached. But where such a minimum seemed deep enough to raise the barrier, and its way in lay within about 30 kJ/mol of that top, ωB97M-V at 25 °C settles it for all methods. Every method's barrier is along the path that is lowest by ωB97M-V, which needn't be its own lowest. Rates are Eyring's, with no tunnelling or recrossing. The continuum is that of pure water at 25 °C at every temperature, which is a rough stand-in for a hot or concentrated bath, and its own entropy is counted in the energy. Bringing molecules together costs a gas's entropy here, so a barrier from the separate reactants probably grows too fast with temperature, by roughly 15 kJ/mol in 100 K, and these rates give no reliable activation energy."}, "known_errors": "These calculations missed their check against measurements, in every method. On 31 measured rates of molecules in water, ωB97M-V's barriers are 13 kJ/mol (17%) off on average, which is over a hundredfold in rate. It orders 49 of 53 clearly different pairs of molecules' rates rightly, but its differences are about as far off as the measured ones are large. Against 19 etch rates of Si, Ge and their compounds, each taken as one site's barrier, it's 27 kJ/mol (30%) off, and orders only 16 of 21 clear pairs rightly, so it doesn't predict selectivities. Its 22 activation energies are 30 kJ/mol (51%) too low on average. No molecule tested an oxidation, fluoride's attack on Si, or any bond of Si or Ge but Si–O, and nothing tested HfO₂, ZrO₂, a low-k film or any III–V compound but AlN. For Si–Si and Si–H bonds, ωB97M-V's barriers are 4 kJ/mol (5%) off on average against five etch rates of silicon, in baths with no oxidant. In our oxidations by peroxides, ωB97M-V is on average 14 kJ/mol (about 12% of the barrier) above CCSD(T) at 100 highest saddles whose O–O is over 1.7 Å, by up to 49, but on average level with it at 292 shorter ones. So a barrier with a long O–O is probably too high, and its choice between two mechanisms with unlike O–O lengths is unreliable. The products' complex is the lowest oxidised form that was found, which may lie further steps beyond the last saddle. In our own tests, three new searches in place of the one, with an earlier and less thorough way of following them up, moved 102 barriers by 4 kJ/mol (6%) on average, 13 of them by over 10, and by at most 26. Converging and vibrating the structures again in a triple-zeta basis on every atom moved 21 smaller cases' barriers by 1.2 kJ/mol (1.4%) on average, and by at most 4. The forces leave out the grid's response. Adding it, on a finer grid, moved 34 structures' free energies by 0.3 kJ/mol on average (0.4% of a typical barrier), and by at most 3.", "separate_reactants": {"about": "The zero of every level is the cluster alone at 1 mol/L, and the etchant together with its waters at 1 mol/L, each in the continuum. The etchant's waters are arranged as in a further search, for forms with fewer hydrogen bonds, whose softer vibrations lower the free energy. ", "cluster": {"centre": "Si2", "centre's_charge": 0.2, "centre's_neighbours": [{"atoms": "Si2–H7", "group": "H, which leaves", "length_ang": 1.489, "bond_order": 0.96, "charge": -0.11}, {"atoms": "Si2–Si1", "group": "SiH₃", "length_ang": 2.347, "bond_order": 1.01, "charge": 0.4, "angle_from_the_leaving_atom": 110}, {"atoms": "Si2–Si3", "group": "SiH₃", "length_ang": 2.348, "bond_order": 1.01, "charge": 0.4, "angle_from_the_leaving_atom": 110}, {"atoms": "Si2–H8", "group": "H", "length_ang": 1.489, "bond_order": 0.96, "charge": -0.11, "angle_from_the_leaving_atom": 108}], "highest_filled_eV": -9.796, "lowest_empty_eV": 1.121}, "etchant_with_its_waters": {"molecules": "H₂O₂ + 2 H₂O", "highest_filled_eV": -10.592, "imaginary_modes_counted_as_real_per_cm": ["34i"]}}, "mechanism": "oxidation in several steps", "lowest_path_found": [{"point": "the reactants' complex", "molecules": "Si₃H₈ + H₂O₂ + 2 H₂O", "free_energy_at_25_C_kJ_per_mol": {"ωB97M-V": 36.3, "PBE0-D3(BJ)": 34.6, "r²SCAN-D4": 34.6, "LC-ωPBE-D3(BJ)": 37.7, "CCSD(T)": 40.0, "ωB97M-V in C-PCM": 43.5}, "energy_without_thermal_terms_by_ωB97M-V_kJ_per_mol": -21.9, "centre": "Si2", "centre's_charge": 0.19, "centre's_neighbours": [{"atoms": "Si2–H4", "group": "H, which leaves", "length_ang": 1.487, "bond_order": 0.96, "charge": -0.11}, {"atoms": "Si2–Si1", "group": "SiH₃", "length_ang": 2.348, "bond_order": 1.01, "charge": 0.4, "angle_from_the_leaving_atom": 110}, {"atoms": "Si2–Si3", "group": "SiH₃", "length_ang": 2.347, "bond_order": 1.01, "charge": 0.4, "angle_from_the_leaving_atom": 109}, {"atoms": "Si2–H12", "group": "H", "length_ang": 1.489, "bond_order": 0.96, "charge": -0.11, "angle_from_the_leaving_atom": 108}]}, {"point": "saddle 1", "what": "Between the two ends of its descents, Si2–O6 forms.", "unstable_mode_per_cm": "72i", "that_mode_mostly_changes": ["Si2–O6"], "free_energy_at_25_C_kJ_per_mol": {"ωB97M-V": 125.5, "PBE0-D3(BJ)": 126.5, "r²SCAN-D4": 118.6, "LC-ωPBE-D3(BJ)": 133.5, "CCSD(T)": 137.4, "ωB97M-V in C-PCM": 133.9}, "energy_without_thermal_terms_by_ωB97M-V_kJ_per_mol": 72.1, "centre": "Si2", "centre's_charge": 0.31, "centre's_neighbours": [{"atoms": "Si2–H4", "group": "H, which leaves", "length_ang": 1.534, "bond_order": 0.84, "charge": -0.23}, {"atoms": "Si2–Si1", "group": "SiH₃", "length_ang": 2.344, "bond_order": 0.99, "charge": 0.38, "angle_from_the_leaving_atom": 98}, {"atoms": "Si2–Si3", "group": "SiH₃", "length_ang": 2.344, "bond_order": 0.99, "charge": 0.38, "angle_from_the_leaving_atom": 98}, {"atoms": "Si2–O6", "group": "O(O)", "length_ang": 2.217, "bond_order": 0.19, "charge": -0.62, "hydrogen_bonds_accepted": 0, "angle_from_the_leaving_atom": 170}, {"atoms": "Si2–H12", "group": "H", "length_ang": 1.493, "bond_order": 0.92, "charge": -0.14, "angle_from_the_leaving_atom": 98}], "other_imaginary_modes_counted_as_real_per_cm": ["11i"]}, {"point": "intermediate 1", "what": "an adduct", "molecules": "Si₃H₁₀O₂ + 2 H₂O", "free_energy_at_25_C_kJ_per_mol": {"ωB97M-V": 119.6, "PBE0-D3(BJ)": 118.4, "r²SCAN-D4": 109.8, "LC-ωPBE-D3(BJ)": 127.5, "CCSD(T)": 132.7, "ωB97M-V in C-PCM": 129.6}, "energy_without_thermal_terms_by_ωB97M-V_kJ_per_mol": 64.3, "centre": "Si2", "centre's_charge": 0.37, "centre's_neighbours": [{"atoms": "Si2–H4", "group": "H, which leaves", "length_ang": 1.563, "bond_order": 0.77, "charge": -0.27}, {"atoms": "Si2–Si1", "group": "SiH₃", "length_ang": 2.347, "bond_order": 0.97, "charge": 0.35, "angle_from_the_leaving_atom": 90}, {"atoms": "Si2–Si3", "group": "SiH₃", "length_ang": 2.347, "bond_order": 0.97, "charge": 0.35, "angle_from_the_leaving_atom": 90}, {"atoms": "Si2–O6", "group": "O(O)", "length_ang": 2.0, "bond_order": 0.29, "charge": -0.58, "hydrogen_bonds_accepted": 0, "angle_from_the_leaving_atom": 172}, {"atoms": "Si2–H12", "group": "H", "length_ang": 1.5, "bond_order": 0.89, "charge": -0.16, "angle_from_the_leaving_atom": 95}]}, {"point": "saddle 2", "what": "Between the two ends of its descents, H4–O5 forms, Si2–H4 breaks and O5–O6 breaks.", "unstable_mode_per_cm": "656i", "that_mode_mostly_changes": ["H4–O5", "O5–O6"], "free_energy_at_25_C_kJ_per_mol": {"ωB97M-V": 149.5, "PBE0-D3(BJ)": 137.7, "r²SCAN-D4": 110.9, "LC-ωPBE-D3(BJ)": 169.8, "CCSD(T)": 153.2, "ωB97M-V in C-PCM": 152.1}, "energy_without_thermal_terms_by_ωB97M-V_kJ_per_mol": 100.6, "centre": "Si2", "centre's_charge": 0.44, "centre's_neighbours": [{"atoms": "Si2–H4", "group": "H, which leaves", "length_ang": 1.558, "bond_order": 0.69, "charge": -0.11}, {"atoms": "Si2–Si1", "group": "SiH₃", "length_ang": 2.351, "bond_order": 0.96, "charge": 0.34, "angle_from_the_leaving_atom": 123}, {"atoms": "Si2–Si3", "group": "SiH₃", "length_ang": 2.35, "bond_order": 0.96, "charge": 0.34, "angle_from_the_leaving_atom": 122}, {"atoms": "Si2–O5", "group": "O(O)", "length_ang": 1.853, "bond_order": 0.41, "charge": -0.56, "hydrogen_bonds_accepted": 0, "angle_from_the_leaving_atom": 62}, {"atoms": "Si2–H12", "group": "H", "length_ang": 1.541, "bond_order": 0.79, "charge": -0.23, "angle_from_the_leaving_atom": 93}], "other_changing_bonds": [{"atoms": "H4–O5", "length_ang": 1.77, "bond_order": 0.17}, {"atoms": "O5–O6", "length_ang": 1.652, "bond_order": 0.72}], "other_imaginary_modes_counted_as_real_per_cm": ["45i"]}, {"point": "the products' complex", "molecules": "Si₃H₈O + 3 H₂O", "free_energy_at_25_C_kJ_per_mol": {"ωB97M-V": -382.3, "PBE0-D3(BJ)": -381.6, "r²SCAN-D4": -383.7, "LC-ωPBE-D3(BJ)": -382.5, "CCSD(T)": -389.2, "ωB97M-V in C-PCM": -381.6}, "energy_without_thermal_terms_by_ωB97M-V_kJ_per_mol": -445.5, "centre": "Si2", "centre's_charge": 0.68, "centre's_neighbours": [{"atoms": "Si2–H4", "group": "H(O), which leaves", "length_ang": 2.915, "bond_order": 0, "charge": 0.39}, {"atoms": "Si2–Si1", "group": "SiH₃", "length_ang": 2.355, "bond_order": 0.96, "charge": 0.34}, {"atoms": "Si2–Si3", "group": "SiH₃", "length_ang": 2.348, "bond_order": 0.98, "charge": 0.37}, {"atoms": "Si2–O5", "group": "OH", "length_ang": 1.672, "bond_order": 0.75, "charge": -0.9, "hydrogen_bonds_accepted": 0}, {"atoms": "Si2–H12", "group": "H", "length_ang": 1.492, "bond_order": 0.91, "charge": -0.15}]}], "barrier": {"at_25_C_kJ_per_mol": {"ωB97M-V": 149.5, "PBE0-D3(BJ)": 137.7, "r²SCAN-D4": 118.6, "LC-ωPBE-D3(BJ)": 169.8, "CCSD(T)": 153.2, "ωB97M-V in C-PCM": 152.1}, "range_over_the_methods_kJ_per_mol": 51.2, "that_range_as_percent_of_ωB97M-V's_barrier": 34, "by_ωB97M-V_it_runs": "from the separate reactants to saddle 2", "its_parts_by_ωB97M-V_kJ_per_mol": {"energy_in_a_vacuum": 96.7, "the_continuum": 3.9, "zero_point_energy": -0.9, "thermal_enthalpy": -0.5, "minus_T_times_entropy": 50.2}, "the_same_rise_by_the_structures'_B3LYP-D4_kJ_per_mol": 144.2}, "rates": [{"celsius": 25, "barrier_by_ωB97M-V_kJ_per_mol": 149.5, "log10_of_the_rate_per_second_with_1_mol_per_L_of_etchant": {"ωB97M-V": -13.4, "PBE0-D3(BJ)": -11.3, "r²SCAN-D4": -8.0, "LC-ωPBE-D3(BJ)": -17.0, "CCSD(T)": -14.0, "ωB97M-V in C-PCM": -13.8}, "log10_of_the_dilute_rate_constant_from_the_separate_reactants_by_ωB97M-V_L_per_mol_s": -13.4}, {"celsius": 80, "barrier_by_ωB97M-V_kJ_per_mol": 159.2, "log10_of_the_rate_per_second_with_1_mol_per_L_of_etchant": {"ωB97M-V": -10.7, "PBE0-D3(BJ)": -8.9, "r²SCAN-D4": -6.1, "LC-ωPBE-D3(BJ)": -13.7, "CCSD(T)": -11.2, "ωB97M-V in C-PCM": -11.1}}], "another_path": {"mechanism": "oxidation in one step", "points": ["the reactants' complex", {"point": "saddle 3", "what": "Between the two ends of its descents, Si2–O6 forms, H4–O6 forms, Si2–H4 breaks, O5–O6 breaks, H17 moves from O6 to O7, H19 moves from O7 to O8 and H21 moves from O8 to O5.", "unstable_mode_per_cm": "804i", "that_mode_mostly_changes": ["H4–O6", "Si2–H4"], "free_energy_at_25_C_kJ_per_mol": {"ωB97M-V": 189.8, "PBE0-D3(BJ)": 149.0, "r²SCAN-D4": 106.4, "LC-ωPBE-D3(BJ)": 215.6, "CCSD(T)": 156.2, "ωB97M-V in C-PCM": 191.6}, "energy_without_thermal_terms_by_ωB97M-V_kJ_per_mol": 144.4, "centre": "Si2", "centre's_charge": 0.25, "centre's_neighbours": [{"atoms": "Si2–H4", "group": "H, which leaves", "length_ang": 1.646, "bond_order": 0.53, "charge": 0.06}, {"atoms": "Si2–Si1", "group": "SiH₃", "length_ang": 2.349, "bond_order": 0.99, "charge": 0.44, "angle_from_the_leaving_atom": 102}, {"atoms": "Si2–Si3", "group": "SiH₃", "length_ang": 2.347, "bond_order": 0.99, "charge": 0.43, "angle_from_the_leaving_atom": 105}, {"atoms": "Si2–O6", "group": "OH(O)", "length_ang": 2.846, "bond_order": 0.14, "charge": -0.48, "hydrogen_bonds_accepted": 0, "angle_from_the_leaving_atom": 10}, {"atoms": "Si2–H12", "group": "H", "length_ang": 1.486, "bond_order": 0.96, "charge": -0.09, "angle_from_the_leaving_atom": 105}], "other_changing_bonds": [{"atoms": "H4–O6", "length_ang": 1.258, "bond_order": 0.39}, {"atoms": "O5–O6", "length_ang": 1.845, "bond_order": 0.54}]}, "the products' complex"], "barrier_at_25_C_kJ_per_mol": {"ωB97M-V": 189.8, "PBE0-D3(BJ)": 149.0, "r²SCAN-D4": 106.4, "LC-ωPBE-D3(BJ)": 215.6, "CCSD(T)": 156.2, "ωB97M-V in C-PCM": 191.6}}, "net_reaction": {"about": "That bond's reaction with the neutral reagent, between separate molecules in the continuum with no explicit water, each at 1 mol/L but for water, which is pure. The path's own products may differ from these, as by taking up water. Against eight measured equilibria, ωB97M-V's net reactions are 28 kJ/mol (109%) too favourable for the four in which HF replaces a borate's OH, and 6 (47%) off on average for the rest.", "smiles": "OO + [SiH3][SiH2][SiH3] >> O + O[SiH]([SiH3])[SiH3]", "free_energy_at_25_C_kJ_per_mol": {"ωB97M-V": -398.8, "PBE0-D3(BJ)": -393.0, "r²SCAN-D4": -395.1, "LC-ωPBE-D3(BJ)": -399.4, "CCSD(T)": -409.6, "ωB97M-V in C-PCM": -396.2}, "energy_without_thermal_terms_by_ωB97M-V_kJ_per_mol": -415.7}, "starts_in_the_search": 8726, "doubts": ["Some of these results are doubtful; see the notes after them."], "series": ["Si–H, with H or SiH₃ on the centre, in which what changes is the number of SiH₃ groups on the centre", "MH–H with two M′H₃ groups, in which what changes is the elements M and M′", "SiH(SiH₃)₂–H with each etchant"], "structures_ang": {"the separate cluster": ["Si 0.111 -1.782 0.814", "Si -0.860 0.305 0.353", "Si 0.521 1.559 -1.073", "H 0.327 -2.533 -0.451", "H 1.427 -1.596 1.481", "H -0.759 -2.597 1.703", "H -2.189 0.105 -0.289", "H -1.071 1.049 1.626", "H -0.070 2.893 -1.359", "H 0.709 0.839 -2.360", "H 1.854 1.757 -0.445"], "the reactants' complex": ["Si -0.645 -1.941 -1.619", "Si -1.739 -0.966 0.215", "Si -0.517 -1.351 2.182", "H -1.890 0.498 0.005", "O 2.460 1.363 0.834", "O 2.329 0.537 -0.337", "O 0.111 2.676 0.704", "O 0.270 1.728 -1.888", "H 0.791 -1.556 -1.628", "H -1.258 -1.521 -2.907", "H -0.728 -3.423 -1.518", "H -3.101 -1.553 0.350", "H -1.082 -0.597 3.333", "H 0.895 -0.926 1.988", "H -0.526 -2.800 2.516", "H 1.042 1.254 -1.513", "H 2.006 -0.311 0.021", "H -0.616 2.243 1.178", "H 1.584 1.847 0.858", "H 0.645 2.350 -2.529", "H -0.030 2.447 -0.245"], "saddle 1": ["Si 1.389 0.884 -2.070", "Si 0.105 -1.048 -1.731", "Si 0.744 -2.538 -0.038", "H 0.618 -1.854 -2.930", "O -0.229 0.612 0.969", "O -0.991 0.081 -0.170", "O -1.284 -0.465 3.018", "O -0.593 3.130 0.891", "H 0.660 1.831 -2.964", "H 2.683 0.570 -2.743", "H 1.716 1.633 -0.827", "H -1.337 -1.005 -2.117", "H -0.363 -3.500 0.240", "H 1.928 -3.351 -0.441", "H 1.083 -1.888 1.256", "H -0.668 0.202 1.809", "H -0.393 1.631 0.959", "H -1.149 -1.426 2.975", "H -2.248 -0.347 3.038", "H -0.141 3.488 0.108", "H -1.528 3.361 0.767"], "intermediate 1": ["Si 1.326 0.866 -2.091", "Si -0.116 -0.907 -1.560", "Si 0.685 -2.526 -0.061", "H 0.450 -1.735 -2.759", "O -0.241 0.595 0.927", "O -1.103 0.121 -0.157", "O -1.184 -0.438 3.028", "O -0.493 3.107 0.946", "H 1.017 1.383 -3.457", "H 2.733 0.369 -2.145", "H 1.321 2.051 -1.186", "H -1.532 -0.933 -2.055", "H 0.035 -3.842 -0.338", "H 2.147 -2.731 -0.285", "H 0.503 -2.269 1.396", "H -0.643 0.187 1.798", "H -0.363 1.630 0.946", "H -0.980 -1.388 3.006", "H -2.153 -0.387 3.063", "H 0.005 3.461 0.190", "H -1.412 3.386 0.796"], "saddle 2": ["Si 0.314 -2.567 -0.549", "Si 1.592 -0.716 0.133", "Si 2.081 0.774 -1.617", "H 1.761 -0.318 1.630", "O 0.236 0.256 0.939", "O -1.106 0.673 0.071", "O -1.301 3.204 0.610", "O -2.926 -0.718 1.288", "H 0.962 -3.254 -1.703", "H -1.080 -2.233 -0.959", "H 0.203 -3.577 0.545", "H 2.950 -1.445 0.104", "H 0.903 1.533 -2.123", "H 3.091 1.788 -1.193", "H 2.670 0.044 -2.777", "H -0.748 3.715 -0.003", "H -2.843 -1.640 0.992", "H -0.954 3.417 1.492", "H -1.195 1.659 0.303", "H -2.783 -0.754 2.248", "H -1.830 0.160 0.569"], "the products' complex": ["Si 0.265 2.061 0.651", "Si -1.152 0.258 1.185", "Si -0.321 -0.940 3.026", "H 0.361 -1.627 -0.444", "O -1.236 -0.813 -0.095", "O 1.250 -1.924 -0.745", "O 1.418 -0.011 -2.721", "O -1.290 0.278 -2.526", "H -0.235 2.811 -0.533", "H 0.349 3.002 1.801", "H 1.633 1.566 0.347", "H -2.508 0.789 1.510", "H -0.268 -0.051 4.217", "H 1.054 -1.429 2.738", "H -1.180 -2.112 3.343", "H -1.345 -0.408 -1.004", "H 1.724 -0.425 -3.542", "H 1.832 -1.773 0.015", "H 1.477 -0.721 -2.035", "H -0.312 0.248 -2.691", "H -1.514 1.220 -2.496"], "saddle 3": ["Si -0.169 -0.937 -3.630", "Si -0.142 -1.162 -1.292", "Si 1.745 -2.190 -0.349", "H -0.066 0.407 -0.800", "O -0.224 2.919 1.008", "O -0.150 1.374 0.001", "O -0.498 -0.145 2.185", "O -0.897 2.209 3.514", "H 1.086 -0.275 -4.065", "H -0.259 -2.287 -4.246", "H -1.338 -0.122 -4.044", "H -1.423 -1.677 -0.743", "H 1.686 -2.090 1.131", "H 1.777 -3.620 -0.750", "H 2.965 -1.508 -0.849", "H -0.952 3.306 0.493", "H -0.259 0.814 0.834", "H 0.323 -0.573 2.475", "H -0.663 0.579 2.838", "H -1.826 2.420 3.691", "H -0.716 2.558 2.598"]}, "notes_on_the_results": {"doubts": ["For saddle 3: Its closed shell is unstable: letting the spins polarise lowers PBE0's energy by 0.01 eV in a small basis, but the energies are the closed shell's."]}, "run_times": ["search by a learned potential (OrbMol-v2) plus a model of solvation, 4 runs (10 to 21 atoms): 17 to 869 s each on 16 vCPUs (AMD EPYC).", "convergence of saddles, with the descents to their ends, by B3LYP-D4 in C-PCM water, in PySCF, 4 runs (21 atoms): 332 to 541 s each on 8 vCPUs (AMD EPYC, Intel Xeon).", "relaxation of the lowest candidates by B3LYP-D4 in C-PCM water, in PySCF, 4 runs (21 atoms): 45 to 268 s each on 8 vCPUs (AMD EPYC, Intel Xeon).", "vibrations by B3LYP-D4 in C-PCM water, in PySCF, 7 runs (21 atoms): 325 to 495 s each on 16 vCPUs (AMD EPYC, Intel Xeon).", "relaxation of the lowest candidates by B3LYP-D4 in C-PCM water, in PySCF, 5 runs (3 to 12 atoms): 17 to 125 s each on 4 vCPUs (AMD EPYC).", "vibrations by B3LYP-D4 in C-PCM water, in PySCF, 5 runs (3 to 12 atoms): 7 to 205 s each on 4 vCPUs (AMD EPYC).", "search by a learned potential (OrbMol-v2) plus a model of solvation, 2 runs (3 to 4 atoms): 10 to 60 s each on 4 vCPUs (AMD EPYC).", "def2-TZVPD single points in PySCF, in four functionals in SMD water, and in ωB97M-V also in C-PCM and a vacuum, 11 runs (3 to 21 atoms): 18 to 422 s each on 4 vCPUs (AMD EPYC)."]}